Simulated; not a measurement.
{"formula": "Li3B7O12", "space_group": "P-1", "property": "Seebeck coefficient against doping and temperature", "of": {"carriers": "holes"}, "method": {"name": "Boltzmann equation at a constant relaxation time, on r²SCAN's bands with spin–orbit coupling", "program": "The DFT code and BoltzTraP2 26.3.1", "known_error": "In our only tests with gaps over 1 eV in r²SCAN, on three oxides and TiCoSb, whose gaps reach 2.2 eV, it fell short of all 14 measured coefficients, typically by a third. Our checks add no k-points between the lines that a note describes, so a value can occasionally be off by several times what they show, above all where many bands cross near an edge, as in a supercell."}, "notes": ["Each mass is that of one parabolic band with as many holes and the same conductivity or Seebeck coefficient.", "While one sign of carrier conducts, the coefficient depends on how the relaxation time changes with energy, and not on its length. The second set of values has scattering in proportion to the density of states, which in doped crystals missed measurements by more, nearly always falling short, and sometimes had the wrong sign.", "The highest power factor is sought among the dopings of 10¹⁷ to 10²¹ per cm³ that give the coefficient the carriers' own sign, and leave the Fermi level within 0.5 eV of the gap.", "Doping only moves the Fermi level in the static crystal's bands, which is crude at 10²¹ per cm³. Phonon drag and polarons are left out, and whether the crystal can be so doped or so heated isn't calculated.", "The remaining notes are on the crystal's structure and ground state.", "The gap in r²SCAN is typically 20 to 30% too narrow, by our tests."], "caution": "Some of these results are doubtful; see the notes after them.", "structure": {"cell": {"a": 6.492, "b": 7.845, "c": 8.52, "alpha": 91.9, "beta": 104.94, "gamma": 99.4}, "sites": [["Li", "2i", 0.0153, 0.3063, 0.1858], ["Li", "2i", 0.2181, 0.8006, 0.5301], ["Li", "2i", 0.4859, 0.9238, 0.1929], ["B", "2i", 0.0435, 0.7096, 0.1866], ["B", "2i", 0.0935, 0.0362, 0.7021], ["B", "2i", 0.2146, 0.137, 0.9944], ["B", "2i", 0.2494, 0.1322, 0.4632], ["B", "2i", 0.2665, 0.504, 0.7724], ["B", "2i", 0.3862, 0.5735, 0.2122], ["B", "2i", 0.4419, 0.275, 0.2762], ["O", "2i", 0.0358, 0.8293, 0.3176], ["O", "2i", 0.0509, 0.1364, 0.3542], ["O", "2i", 0.0594, 0.2385, 0.9742], ["O", "2i", 0.0643, 0.4676, 0.7921], ["O", "2i", 0.2253, 0.0284, 0.8687], ["O", "2i", 0.2614, 0.056, 0.6074], ["O", "2i", 0.2718, 0.7049, 0.1904], ["O", "2i", 0.3166, 0.4147, 0.2565], ["O", "2i", 0.3275, 0.6587, 0.7129], ["O", "2i", 0.3604, 0.1362, 0.1425], ["O", "2i", 0.4089, 0.3898, 0.8137], ["O", "2i", 0.4401, 0.1988, 0.4305]], "relaxed_in": "r²SCAN", "starting_structure": "a measured one from the Crystallography Open Database"}, "values": {"net_doping_per_cm3": [1e+18, 1e+19, 1e+20, 1e+21], "seebeck_coefficient_microvolt_per_K": {"300 K": [720, 522, 324, 120], "600 K": [756, 557, 358, 155], "900 K": [783, 584, 386, 186]}, "seebeck_coefficient_with_scattering_by_density_of_states_microvolt_per_K": {"300 K": [688, 490, 294, 111], "600 K": [757, 558, 360, 165], "900 K": [790, 592, 393, 196]}, "seebeck_coefficient_by_axis_microvolt_per_K": {"best conducting": {"300 K": [728, 529, 331, 126], "600 K": [761, 563, 364, 161], "900 K": [786, 588, 389, 188]}, "second": {"300 K": [702, 504, 306, 104], "600 K": [736, 537, 338, 131], "900 K": [763, 565, 366, 164]}, "third": {"300 K": [684, 485, 287, 86], "600 K": [747, 549, 351, 157], "900 K": [816, 618, 420, 234]}}, "conductivity_over_relaxation_time_1e18_per_ohm_m_s": {"300 K": [0.0038, 0.038, 0.37, 3.1], "600 K": [0.0024, 0.024, 0.24, 2.1], "900 K": [0.0018, 0.018, 0.18, 1.6]}, "conductivity_over_relaxation_time_by_axis_1e18_per_ohm_m_s": {"best conducting": {"300 K": [0.0083, 0.083, 0.82, 7.2], "600 K": [0.0056, 0.056, 0.55, 4.9], "900 K": [0.0043, 0.043, 0.43, 3.9]}, "second": {"300 K": [0.0026, 0.026, 0.26, 2.0], "600 K": [0.0015, 0.015, 0.14, 1.2], "900 K": [0.001, 0.01, 0.099, 0.84]}, "third": {"300 K": [0.0004, 0.004, 0.038, 0.26], "600 K": [0.00021, 0.0021, 0.02, 0.16], "900 K": [0.00016, 0.0016, 0.016, 0.15]}}, "fermi_level_below_the_valence_band_top_eV": {"300 K": [-0.16, -0.1, -0.04, 0.03], "600 K": [-0.38, -0.26, -0.14, -0.01], "900 K": [-0.6, -0.42, -0.24, -0.05]}, "conductivity_mass_in_electron_masses": {"300 K": [7.5, 7.5, 7.6, 9.0], "600 K": [12, 12, 12, 14], "900 K": [15, 15, 16, 17]}, "seebeck_mass_in_electron_masses": {"300 K": [5.8, 5.8, 5.7, 4.5], "600 K": [3.8, 3.8, 3.8, 3.2], "900 K": [3.1, 3.1, 3.1, 2.8]}, "highest_power_factor_over_relaxation_time_1e10_W_per_m_K2_s": {"300 K": 5.8, "600 K": 5.3, "900 K": 5.6}, "doping_at_that_power_factor_per_cm3": {"300 K": 4e+20, "600 K": 6e+20, "900 K": 9e+20}, "seebeck_coefficient_at_that_power_factor_microvolt_per_K": {"300 K": 194, "600 K": 200, "900 K": 196}, "gap_of_these_bands_eV": 6.23}, "ground_state": {"method": "r²SCAN", "program": "dft", "energy_above_hull_meV_per_atom": 0, "magnetic_order": "none"}, "notes_on_the_results": {"notes": ["The holes are so heavy that they may hop rather than move in bands, which the calculation assumes.", "The bands have a gap of 6.23 eV, against a gap of 6.23 eV without spin–orbit coupling.", "Within 0.3 eV of their top, the valence bands have maxima at the zone-boundary point k = (0, 0.5, −0.5) (one valley) and at the zone-boundary point k = (0, 0.5, 0) (one valley, 0.16 eV lower). Here k is in the reciprocal axes of the conventional cell. Valleys with a barrier of under 15 meV between them count as one. Where two bands cross, the interpolation can make the crossing look like a valley.", "The sums count the calculated bands' states within 1.2 eV of the band edges, with BoltzTraP2's limit on the Fermi function's argument (fd._FD_XMAX) set to 60. For the second set, our script finds the mean squared velocity at each energy in bins of 0.005 meV, on up to eight randomly shifted k-meshes.", "BoltzTraP2 interpolated the bands from 1,332 k-points that symmetry leaves distinct, and misses further points near the edges by about 1 meV. The crystal's lattice planes lie up to 8.2 Å apart, so each k-point near a band edge was put on a line of 16 across the zone, at right angles to those planes. As a check, the sums were repeated with lines of half as many, and with a Fourier series that is smoother from one line to the next, each time with other random shifts. That changes the given tables of Seebeck coefficients and conductivities by 1% or less, with a coefficient's size taken as at least 86 μV/K and at most 500.", "The values without an axis are for grains of all orientations side by side. In so low a symmetry the axes are the conductivity's principal ones, which are found anew at each doping and temperature. It can conduct under 5% as well along the third as it does at best, so the coefficient there is of little use."]}, "run_times": {"this_property": ["r²SCAN+SOC single point with band energies, 9 runs (44 atoms, 24 k-points): from 7.3 min (bands at 43 k-points) to 40 min (bands at 194 k-points) on 16 vCPUs, summing to 2.9 h.", "BoltzTraP2, band interpolation and Boltzmann transport, 3 runs (44 atoms, 16 bands): from 23 s (668 irreducible k-points) to 27 s (1,332 irreducible k-points) on 4 vCPUs (AMD EPYC), summing to 75 s.", "BoltzTraP2, band interpolation and search for valleys (44 atoms, 16 bands, 176 irreducible k-points): 2 s on 4 vCPUs (Intel Xeon).", "Together these used 47 vCPU-hours."]}}